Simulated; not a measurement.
{"formula": "BaAu6Zn12", "space_group": "R-3m", "property": "Bader charges", "method": {"name": "r²SCAN, with Bader's analysis of the density", "program": "our DFT code", "known_error": "In our tests on over 100 crystals, our DFT code's and VASP's mean charges of an element differed by 0.01 e in the median, and by about 0.3 e at most, in perchlorates, where our DFT code's match a calculation with all the electrons."}, "notes": ["Sites are numbered by element in the order of the structure's list, and are given only where an element's atoms differ by 0.05 e or more.", "A Bader charge is not an oxidation state: in a salt it's usually smaller, and in an alloy it also counts how the atoms share the space.", "Our own script averages the atoms' charges, and gives any maximum of the density on a bond between two like atoms of a non-metal or metalloid to those atoms.", "Electrons between the atoms, as in an electride, count as an atom's unless the density has a maximum there.", "The values leave out spin–orbit coupling."], "structure": {"cell": {"a": 11.46, "c": 9.061}, "sites": [["Ba", "3a", 0, 0, 0], ["Au", "18h", 0.1398, 0.8602, 0.5861], ["Zn", "18g", 0.3887, 0, 0.5], ["Zn", "18h", 0.0955, 0.9045, 0.309]], "relaxed_in": "r²SCAN", "starting_structure": "a calculated one from the Alexandria database"}, "values": {"mean_charges_e": {"Ba": 1.28, "Au": -0.89, "Zn": 0.34}, "charges_of_unlike_sites_e": {"Zn1": 0.39, "Zn2": 0.29}, "mean_basin_volumes_Å3": {"Ba": 27.7, "Au": 23.1, "Zn": 14.8}}, "ground_state": {"method": "r²SCAN", "program": "our DFT code", "energy_above_hull_meV_per_atom": 45, "magnetic_order": "none"}, "run_times": {"this_property": ["Our DFT code, r²SCAN single point with Bader charges (19 atoms, 7×7×7 k-mesh): 28 s on 16 vCPUs (Intel Xeon)."]}}